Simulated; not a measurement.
{"formula": "Ba2InIrO6", "space_group": "C2/m", "property": "Mössbauer parameters", "of": {"nucleus": "193Ir"}, "method": {"name": "r²SCAN", "program": "dft", "known_error": "These runs use the DFT code's usual PAW data, as the ground state did."}, "notes": ["The hyperfine field rests on the calculated magnetic order, leaves out its orbital and dipolar parts, which can be as large, and isn't given as a value. It has hardly been tested at this nucleus, and may be several times off.", "Spin–orbit coupling is left out, which can move the gradients at and beside In and Ir. In our tests it moved some heavy elements' by next to nothing, and Bi's in Bi₂Se₃ by over half.", "The gradients are those of the magnetic state, whose order, uneven filling of the orbitals or slight distortion can give a site a gradient or an asymmetry that the structure's symmetry forbids.", "The gradient at Ir depends on how its open d shell is filled, which spin–orbit coupling, left out here, can change. In our tests on four salts of Fe with nearly degenerate d orbitals, the splittings were mostly 1.6 to 3 times too large.", "The remaining notes are on the crystal's structure and ground state.", "A real form can lie above another if it is made at high pressure or temperature. DFT can also misrank two forms, as r²SCAN puts rutile above anatase, and hcp Co above bcc.", "With spin–orbit coupling a gap in r²SCAN is usually too narrow, so it needn't be nearer the real one than the gap without.", "The magnetic orders were compared without spin–orbit coupling, which is strong on Ir, and can change which is lowest.", "r²SCAN can choose the wrong magnetic order, or give one to a crystal that really has none."], "caution": "The crystal's structure or ground state is in some doubt; see the notes after the results.", "structure": {"cell": {"a": 10.168, "b": 5.855, "c": 14.577, "beta": 90.35}, "sites": [["Ba", "4i", 0.0037, 0, 0.758], ["Ba", "4i", 0.3327, 0, 0.9085], ["Ba", "4i", 0.3412, 0, 0.5999], ["In", "2a", 0, 0, 0], ["In", "4i", 0.325, 0, 0.3513], ["Ir", "2c", 0, 0, 0.5], ["Ir", "4i", 0.3354, 0, 0.1587], ["O", "4i", 0.1304, 0, 0.3994], ["O", "4i", 0.1779, 0, 0.0791], ["O", "4i", 0.4843, 0, 0.2492], ["O", "8j", 0.0796, 0.2578, 0.9131], ["O", "8j", 0.1021, 0.2384, 0.5626], ["O", "8j", 0.2435, 0.2682, 0.7597]], "relaxed_in": "r²SCAN", "starting_structure": "a measured one from the Crystallography Open Database"}, "values": {"sites": {"Ir1": {"isomer_shift_mm_per_s": -0.27, "quadrupole_splitting_mm_per_s": 5.37, "Vzz_1e21_V_per_m2": 34.4, "asymmetry": 0.29, "Vzz_axis": "along b", "contact_hyperfine_field_T": null}, "Ir2": {"isomer_shift_mm_per_s": -0.12, "quadrupole_splitting_mm_per_s": -4.93, "Vzz_1e21_V_per_m2": -31.8, "asymmetry": 0.19, "Vzz_axis": "along c", "contact_hyperfine_field_T": null}}, "mean_isomer_shift_mm_per_s": -0.17}, "ground_state": {"method": "r²SCAN", "program": "dft", "energy_above_hull_meV_per_atom": 16, "magnetic_order": "ferromagnetic"}, "notes_on_the_results": {"notes": ["The parameters are for atoms at rest. Velocities are for the γ ray of 73 keV. The splitting has the sign of eQVzz, for the ground level's tabulated quadrupole moment Q of +751 mb (Stone, IAEA, INDC(NDS)-0833, 2021). A site's number counts its element's sites in the structure's order.", "At Ir1 the calculation gives a contact hyperfine field of −63.9 T, counted as positive along the crystal's net spin moment.", "At Ir2 the calculation gives a contact hyperfine field of −58.2 T, counted as positive along the crystal's net spin moment.", "By Löwdin's projections in the DFT code, Ir1's d orbitals hold 6.73 electrons, and dxy + dx²−y² − (dxz + dyz)/2 − dz² is +0.43, with z along the axis of Vzz; Ir2's d orbitals hold 6.79 electrons, and dxy + dx²−y² − (dxz + dyz)/2 − dz² is −0.35, with z along the axis of Vzz. These counts move charge from anions to cations, so they compare only between sites with like neighbours, and to about 0.03 electron. A positive imbalance makes Vzz more positive, but uneven p orbitals, which aren't counted, often outweigh it.", "The isomer shift is against Ir metal, from the density at the nucleus by a straight line that is fitted to the measured shifts of 7 sites. So few sites make the known error itself unsure, and five of them are complex ions, which we calculated in salts of our own choice.", "The remaining notes are on the crystal's structure and ground state.", "The crystal's relaxation began in space group P-3m1 with 30 atoms in the primitive cell, and didn't keep that symmetry.", "The crystal lies 16 meV per atom above another structure of this formula, one from Alexandria in space group Fm-3m.", "Without a U, the gap in r²SCAN of a compound with moments on an open d shell can be several times too narrow.", "By the formula's charges, its Ir has four 5d electrons, and in an octahedron spin–orbit coupling usually leaves such an ion with no moment (J = 0). So the real crystal may well have no moments on Ir, and no order of them. In our tests K₂OsBr₆ and Ba₂YIrO₆ kept their moments even with the coupling, though both are really non-magnetic (Warzanowski et al., doi:10.1103/PhysRevB.108.125120, 2023; and Hammerath et al., arXiv:1707.06027, 2017)."]}, "run_times": {"this_property": ["r²SCAN single point with electric field gradients (60 atoms, 144 k-points, spin-polarised): 6.8 min on 16 vCPUs (Intel Xeon).", "r²SCAN single point (60 atoms, 144 k-points, spin-polarised): 15 min on 16 vCPUs (AMD EPYC).", "Together these used 5.7 vCPU-hours."]}}